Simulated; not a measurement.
{"formula": "InI", "space_group": "Cmcm", "property": "relaxed structure and ground state", "method": {"name": "rVV10", "program": "VASP 6.6.1", "in_general": "The crystal is relaxed with density functional theory in VASP, a plane-wave PAW code, using rVV10, a nonlocal van der Waals functional, with spin. DFT starts from a learned potential's guess (PET-MAD or PET-OMat) where that lies near the starting structure, and from the starting structure too where the guess goes far. A few collinear magnetic orders are tried wherever a moment survives, and the relaxation keeps the starting symmetry unless such an order lowers it. All this is at 0 K, for perfectly ordered crystals, without zero-point energy, spin–orbit coupling or a Hubbard U. VASP gives the energies, forces and stresses, and our own optimiser moves the atoms and the cell, with the stress corrected for the finite cutoff.", "caveats": ["Spin–orbit coupling, which is left out, may narrow this gap. In our tests on 207 iodides, pooled over methods from PBE and r²SCAN to hybrids and G₀W₀, it took 0.2 eV off the gap in the median, and up to 0.5."]}, "values": {"volume_Å3_per_atom": 38.36, "density_g_per_cm3": 5.23, "formation_energy_eV_per_atom": -0.529, "band_gap_eV": 1.26, "least_direct_gap_eV": 1.26, "magnetic_order": "none"}, "structure": {"cell": {"a": 4.828, "b": 12.949, "c": 4.909}, "sites": [["In", "4c", 0, 0.1028, 0.25], ["I", "4c", 0, 0.3567, 0.25]], "relaxed_in": "rVV10", "starting_structure": "a measured one from the Crystallography Open Database", "before_relaxation": {"space_group": "Cmcm", "cell": {"a": 4.763, "b": 12.781, "c": 4.909}, "sites": [["In", "4c", 0, 0.1014, 0.25], ["I", "4c", 0, 0.3557, 0.25]]}}, "measured": ["Measured at an unlisted temperature: a = 4.763 Å, b = 12.781 Å and c = 4.909 Å (Meyer and Staffel, Zeitschrift für anorganische und allgemeine Chemie 574, 114, 1989; COD 1541230). The relaxed volume is 2.7% larger. In the measured cell, the relaxed fractional coordinates put every atom within 0.02 Å of its measured place."], "notes_on_the_results": {"notes": ["Relaxed InI: space group Cmcm, 4 atoms in the primitive cell, 38.36 Å³ per atom, 5.23 g/cm³", "Neighbours: In has 5 I (1 at 3.29 and 4 at 3.48 Å) and 2 In at 3.62 Å [2 more I at 4.00 Å]. I has 5 In (1 at 3.29 and 4 at 3.48 Å).", "Formation energy: −0.529 eV per atom, from fcc In (space group Fm-3m, not its usual form) and solid I₂ (space group Cmce).", "Magnetism: no moments survive from a start with parallel spins.", "Band gap (rVV10): 1.26 eV, direct, at a point near k = (0, 1, 0.34). Spin–orbit coupling, which is left out, may narrow this gap. In our tests on 207 iodides, pooled over methods from PBE and r²SCAN to hybrids and G₀W₀, it took 0.2 eV off the gap in the median, and up to 0.5. Here k is in the reciprocal axes of the conventional cell."]}, "run_times": {"this_calculation": ["VASP, rVV10 single point (4 atoms, 36 k-points, spin-polarised, light settings): 38 s on 16 vCPUs (Intel Xeon).", "The learned potential PET-OMat, finite-difference Hessian to precondition DFT's relaxation, 2 runs (4 atoms): 8 to 9 s each on 4 vCPUs.", "VASP, rVV10 relaxation, 2 runs (4 atoms): 96 s (36 k-points, 5 steps) and 2.2 min (144 k-points, 4 steps) on 16 vCPUs.", "VASP, rVV10 single point with band energies (4 atoms, 75 k-points, bands at 145 k-points): 91 s on 16 vCPUs (Intel Xeon).", "Together these used 97 vCPU-minutes."]}}